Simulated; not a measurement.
{"formula": "CsBeCrSe3", "space_group": "Cmcm", "property": "relaxed structure and formation energy", "method": {"name": "r²SCAN+rVV10", "program": "dft"}, "notes": ["A learned potential took the relaxation's first steps, and DFT finished it. No distortion of lower symmetry was looked for, except any that an order of spins or orbitals brings, so the crystal may be unstable against one.", "The hull is built from a list of measured and predicted phases of these elements, in the same method. Most of those were relaxed by a learned potential and then loosely by DFT, which in a few left the potential's cell as it was.", "In our tests the cohesive energies of 22 transition metals missed by 0.4 eV per atom on average, and a compound carries its elements' errors in proportion.", "A label such as Se1 counts that element's sites, in the structure's order.", "Our list of phases has no other structure of this formula, so none was compared.", "Without a U, the gap in r²SCAN+rVV10 of a compound with moments on an open d shell can be several times too narrow.", "r²SCAN+rVV10 can choose the wrong magnetic order, or give one to a crystal that really has none."], "structure": {"cell": {"a": 3.757, "b": 15.751, "c": 9.883}, "sites": [["Cs", "4c", 0, 0.2575, 0.25], ["Be", "4c", 0, 0.5347, 0.25], ["Cr", "4a", 0, 0, 0], ["Se", "4c", 0, 0.9501, 0.25], ["Se", "8f", 0, 0.3952, 0.5561]], "relaxed_in": "r²SCAN+rVV10", "before_relaxation": {"source": "a calculated one from the Open Quantum Materials Database", "space_group": "Cmcm", "cell": {"a": 3.803, "b": 16.025, "c": 9.932}, "sites": [["Cs", "4c", 0, 0.2548, 0.25], ["Be", "4c", 0, 0.5318, 0.25], ["Cr", "4a", 0, 0, 0], ["Se", "4c", 0, 0.9488, 0.25], ["Se", "8f", 0, 0.3978, 0.5567]]}}, "values": {"formation_energy_eV_per_atom": -1.078, "energy_above_hull_meV_per_atom": 0, "cohesive_energy_eV_per_atom": 3.83, "band_gap_eV": 1.13, "gap_is_direct": false, "least_direct_gap_eV": 1.21, "density_g_per_cm3": 4.89, "volume_Å3_per_atom": 24.37, "magnetic_order": "antiferromagnetic", "kind_of_order_is_decided_in_this_method": true, "net_moment_μB_per_formula_unit": 0.0, "dimensions_of_bonding": 3, "is_polar": false, "nearest_neighbours_Å": {"Be–Se": 2.21, "Cr–Se": 2.56, "Cs–Se": 3.57}, "neighbours": {"Cs": "8 Se (2 at 3.57, 4 at 3.60 and 2 at 3.72 Å)", "Be": "4 Se (2 at 2.21 and 2 at 2.30 Å) [BeSe₄ tetrahedron, angles 107 to 120°]", "Cr": "6 Se (4 at 2.56 and 2 at 2.59 Å) [CrSe₆ octahedron, angles 86 to 94°]", "Se1": "2 Be at 2.30 Å (109° apart), 2 Cr at 2.59 Å and 2 Cs at 3.57 Å", "Se2": "1 Be at 2.21 Å, 2 Cr at 2.56 Å and 3 Cs (2 at 3.60 and 1 at 3.72 Å)"}, "shortest_distances_of_other_pairs_Å": {"Be–Cr": 3.15, "Cs–Cs": 3.76, "Be–Be": 3.76, "Cr–Cr": 3.76, "Cs–Be": 3.98}, "lowest_mixture_of_other_formulas": [{"formula": "Cs2Be3Se4", "space_group": "Ibam", "share_of_atoms": 0.5, "formation_energy_eV_per_atom": -1.144, "structure_is_by_analogy": true}, {"formula": "CsCr3Se5", "space_group": "C2/m", "share_of_atoms": 0.5, "formation_energy_eV_per_atom": -1.013, "structure_is_by_analogy": true}], "energy_above_that_mixture_meV_per_atom": 0}, "notes_on_the_results": {"notes": ["Through its 4 Se, Be shares edges with 4 Cr, and corners with 2 Be (Be–Se–Be 109°). Through its 6 Se, Cr shares edges with 4 Be and 2 Cr, and corners with 2 Cr (Cr–Se–Cr 145°). That count leaves out Cs.", "The formation energy is relative to bcc Cs, hcp Be, antiferromagnetic bcc Cr and trigonal Se.", "The relaxed crystal is itself among the listed phases, one from OQMD.", "The band gap is indirect, from Γ to the zone-boundary point k = (0.5, 0.5, 0). The least direct gap lies at Γ. Here k is in the reciprocal axes of the conventional cell."], "on_the_method": {"known_error": "On compounds with a large volume per atom in our tests, it missed measured formation enthalpies by 0.06 eV per atom and volumes by 1.7% on average. Its competing phases and elements may have used any of our builds. Put on one zero, their energies agreed within 0.13 meV per atom in nine of ten, but about one magnetic run in fifty ended in another state."}}, "run_times": {"relaxation_and_ground_state": ["The learned potential PET-OMat, first guess at the structure, which DFT may not use (12 atoms): 10 s on 4 vCPUs (AMD EPYC).", "r²SCAN+rVV10 single point, 4 runs (12 atoms): from 9 s (81 k-points, light settings) to 23 s (81 k-points, spin-polarised, light settings) on 4 vCPUs, summing to 71 s.", "r²SCAN+rVV10 single point, 11 runs (spin-polarised): from 7 s (12 atoms, 81 k-points, light settings) to 26 s (24 atoms, 40 k-points, light settings) on 16 vCPUs (Intel Xeon), summing to 2.9 min.", "r²SCAN+rVV10 relaxation (12 atoms, 81 k-points, spin-polarised, 6 steps): 14 s on 16 vCPUs (Intel Xeon).", "r²SCAN+rVV10 single point with band energies, 2 runs (12 atoms, 144 k-points, spin-polarised): 17 s (bands at 88 k-points) and 17 s (bands at 12 k-points) on 16 vCPUs (Intel Xeon).", "Together these used 65 vCPU-minutes."]}}